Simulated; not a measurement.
{"formula": "BaMn2Sb2", "space_group": "I4/mmm", "property": "relaxed structure and ground state", "method": {"name": "SCAN", "program": "VASP 6.6.1", "in_general": "The crystal is relaxed with density functional theory in VASP, a plane-wave PAW code, using SCAN, a meta-GGA functional, with spin. DFT starts from a learned potential's guess (PET-MAD or PET-OMat) where that lies near the starting structure, and from the starting structure too where the guess goes far. A few collinear magnetic orders are tried wherever a moment survives, and the relaxation keeps the starting symmetry unless such an order lowers it. All this is at 0 K, for perfectly ordered crystals, without zero-point energy, spin–orbit coupling, a Hubbard U or long-range dispersion forces. VASP gives the energies, forces and stresses, and our own optimiser moves the atoms and the cell, with the stress corrected for the finite cutoff."}, "values": {"volume_Å3_per_atom": 27.6, "density_g_per_cm3": 5.91, "formation_energy_eV_per_atom": -0.663, "band_gap_eV": 0.39, "least_direct_gap_eV": 0.64, "magnetic_order": "antiferromagnetic", "net_spin_moment_μB_per_formula_unit": 0.0, "largest_atomic_spin_moment_μB": 4.12}, "structure": {"cell": {"a": 4.409, "c": 14.197}, "sites": [["Ba", "2a", 0, 0, 0], ["Mn", "4d", 0, 0.5, 0.25], ["Sb", "4e", 0, 0, 0.3634]], "relaxed_in": "SCAN", "starting_structure": "a calculated one from the Materials Project", "before_relaxation": {"space_group": "I4/mmm", "cell": {"a": 4.53, "c": 12.944}, "sites": [["Ba", "2a", 0, 0, 0], ["Mn", "4d", 0, 0.5, 0.25], ["Sb", "4e", 0, 0, 0.3638]]}}, "notes_on_the_results": {"notes": ["Relaxed BaMn₂Sb₂: space group I4/mmm, 5 atoms in the primitive cell, 27.60 Å³ per atom, 5.91 g/cm³", "Neighbours: Ba has 8 Sb at 3.67 Å. Mn has 4 Sb at 2.73 Å and 4 Mn at 3.12 Å. Sb has 4 Mn at 2.73 Å and 4 Ba at 3.67 Å. The shortest Sb–Sb distance is 3.88 Å.", "Formation energy: −0.663 eV per atom, from bcc Ba (space group Im-3m), antiferromagnetic δ-Mn (space group Im-3m, not its usual form) and rhombohedral Sb (space group R-3m).", "Magnetism: antiferromagnetic, with no net moment. Spins are opposed in all of the Mn–Mn pairs at 3.12 Å and in none at 4.41 Å. The spins form alternating (101) layers, 2.1 Å apart. The moments within atomic spheres, whose radii are about 0.4 of each atom's shortest bond and so grow with it, are Mn ±4.12 μB.", "This is the lowest state found from 12 collinear starts. On the structure relaxed from parallel spins, rougher runs with fewer k-points give the states these energies in meV per Mn, by the share of Mn–Mn pairs that are opposed: this order (all at 3.16 Å and all at 7.07 Å), −315; all at 3.16 Å and 4/5 at 7.07 Å, −294; half at 3.16 Å and 3/5 at 7.07 Å, −218; half at 3.16 Å and 2/5 at 7.07 Å, −206; parallel, 0. With each relaxed and with the full k-points, this state lies 328 meV per Mn below parallel spins. The list leaves out further states, from −189 up. In the list, the states at −206 and 0 are metals.", "Band gap (SCAN): 0.39 eV, indirect, from a point near k = (0.07, 0.07, 0) to a point near k = (0, 0, 0.67). The least direct gap is 0.64 eV, at a point near k = (0, 0, 0.15). Here k is in the reciprocal axes of the conventional cell."]}, "run_times": {"this_calculation": ["VASP, SCAN single point, 14 runs (spin-polarised): from 2.7 min (5 atoms, 32 k-points, light settings) to 17 min (10 atoms, 100 k-points, light settings) on 4 vCPUs, summing to 1.8 h.", "VASP, SCAN single point, 5 runs (spin-polarised): from 4.4 min (5 atoms, 400 k-points) to 19 min (10 atoms, 144 k-points, light settings) on 16 vCPUs (AMD EPYC), summing to 61 min.", "The learned potential PET-OMat, finite-difference Hessian to precondition DFT's relaxation, 3 runs (5 atoms): 7 to 8 s each on 4 vCPUs (Intel Xeon), summing to 23 s.", "VASP, SCAN relaxation, 3 runs (5 atoms, spin-polarised): from 7.3 min (147 k-points, 3 steps) to 36 min (147 k-points, 10 steps) on 16 vCPUs, summing to 54 min.", "VASP, SCAN single point with band energies (5 atoms, 147 k-points, bands at 133 k-points, spin-polarised): 14 min on 16 vCPUs (AMD EPYC).", "Together these used 41 vCPU-hours."]}}